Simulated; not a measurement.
{"formula": "EuIr2Ga8", "space_group": "Pbam", "property": "magnetic ground state among collinear orders", "method": {"name": "r²SCAN", "program": "dft", "known_error": "On compounds whose moments are Eu's in our tests, it told rightly whether a magnet has a net moment or is an antiferromagnet in 40 of 65, gave a net moment to 25 of the 51 antiferromagnets, and gave moments to all 6 that have no magnetic order. Its competing phases and elements may have used any of our builds. Put on one zero, their energies agreed within 0.13 meV per atom in nine of ten, but about one magnetic run in fifty ended in another state."}, "notes": ["The moments are spins alone, and a site's is that within a sphere whose radius is about 0.4 of its atom's shortest bond.", "The values with spin–orbit coupling rest on a further run, with no atom moved and the spins started along c. All the others leave it out.", "r²SCAN puts Eu's filled 4f levels too high, which narrows the gap of a compound of divalent Eu or closes it, and its volume can be 5% too small.", "r²SCAN can choose the wrong magnetic order in a metal."], "caution": "Some of these results are doubtful; see the notes after them.", "values": {"magnetic_order": "antiferromagnetic", "kind_of_order_is_decided_in_this_method": false, "net_moment_μB_per_formula_unit": 0.0, "site_moments_μB": {"Eu": [6.79, -6.79]}, "with_spin_orbit": {"sizes_of_spin_moments_μB": {"Eu": 6.76}}, "without_it_on_the_same_k_points": {"sizes_of_spin_moments_μB": {"Eu": 6.79}}, "list_of_orders": [{"order": "the ground state's order (spins opposed in none of the Eu–Eu pairs at 4.14 Å, all at 6.57 Å and none at 6.61 Å)", "energy_meV_per_magnetic_atom": -5.4}, {"order": "spins opposed in none of the Eu–Eu pairs at 4.14 Å, none at 6.57 Å and half at 6.61 Å", "energy_meV_per_magnetic_atom": -3.9}, {"order": "spins opposed in none of the Eu–Eu pairs at 4.14 Å, none at 6.57 Å and all at 6.61 Å", "energy_meV_per_magnetic_atom": -3.9}, {"order": "spins opposed in none of the Eu–Eu pairs at 4.14 Å, half at 6.57 Å and half at 6.61 Å", "energy_meV_per_magnetic_atom": -1.7}, {"order": "spins opposed in all of the Eu–Eu pairs at 4.14 Å, all at 6.57 Å and all at 6.61 Å", "energy_meV_per_magnetic_atom": 0.0}, {"order": "parallel spins", "energy_meV_per_magnetic_atom": 0}]}, "structure": {"cell": {"a": 12.579, "b": 14.7, "c": 4.137}, "sites": [["Eu", "4g", 0.1537, 0.1805, 0], ["Ir", "4g", 0.0347, 0.5986, 0], ["Ir", "4g", 0.1559, 0.9055, 0], ["Ga", "2a", 0, 0, 0], ["Ga", "2d", 0, 0.5, 0.5], ["Ga", "4g", 0.1045, 0.7484, 0], ["Ga", "4g", 0.1583, 0.4576, 0], ["Ga", "4h", 0.0221, 0.8668, 0.5], ["Ga", "4h", 0.05, 0.314, 0.5], ["Ga", "4h", 0.1687, 0.6235, 0.5], ["Ga", "4h", 0.1697, 0.0144, 0.5], ["Ga", "4h", 0.2425, 0.8214, 0.5]], "relaxed_in": "r²SCAN", "starting_structure": "a calculated one from the Materials Project"}, "ground_state": {"method": "r²SCAN", "program": "dft", "energy_above_hull_meV_per_atom": 4}, "notes_on_the_results": {"notes": ["By their coarse meshes of k-points, the list's energies can be several meV off.", "The magnetic order is undecided, since the lowest states are too close to rank with confidence. One of them has a net moment of 3.4 μB per formula unit, and the values are for another. Spins are parallel out to 4.14 Å, and opposed in all of the Eu–Eu pairs at 6.57 Å and in none at 6.61 Å. The spins form alternating (100) layers, 2.4 to 3.9 Å apart.", "This is the lowest state found from 13 collinear starts. The list's distances and energies, per Eu, are from rougher runs with fewer k-points, on the structure relaxed from parallel spins. With the full k-points, and relaxed only where that promised a gain, this state lies 6.2 meV per Eu below parallel spins. Relaxing this order promised next to no gain, so its structure is the one to which the parallel start relaxed. The list leaves out further states, from +0.2 up."]}}